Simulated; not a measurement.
{"formula": "Ti8MoAl2", "space_group": "C2/m", "property": "plasma frequency and Fermi velocity", "method": {"name": "r²SCAN", "program": "The DFT code and BoltzTraP2 26.3.1", "known_error": "In our tests on 28 metals, its plasma frequencies missed the measured ones by 13% in the median and were mostly too high, most of all in the magnets Fe and FeSn, at 1.7 and 2.6 times the measured."}, "notes": ["BoltzTraP2 interpolated the bands from 1103 irreducible k-points. The sums over the Fermi surface are at 300 K, without spin–orbit coupling. The plasma frequency is Drude's, unscreened. All electrons are taken to have one mean free path λ, which isn't calculated. Correlations that make electrons heavier are left out.", "These are the figures of the magnetic order that is given, and can change much with that order.", "The remaining notes are on the crystal's structure and ground state.", "r²SCAN can give a metal moments that are too large, or that the real one lacks, and can choose the wrong order."], "values": {"plasma_frequency_eV": 1.55, "rms_fermi_velocity_1e5_m_per_s": 1.59, "resistivity_times_mean_free_path_1e-16_ohm_m2": 36.4, "lowest_plasma_frequency_eV": 1.46, "highest_plasma_frequency_eV": 1.68, "resistivity_times_mean_free_path_along_best_axis_1e-16_ohm_m2": 32.2, "resistivity_times_mean_free_path_along_worst_axis_1e-16_ohm_m2": 42.0}, "structure": {"cell": {"a": 13.409, "b": 4.483, "c": 7.154, "beta": 120.94}, "sites": [["Ti", "4i", 0.0858, 0, 0.4437], ["Ti", "4i", 0.1765, 0, 0.9108], ["Ti", "4i", 0.3737, 0, 0.8324], ["Ti", "4i", 0.4488, 0, 0.2766], ["Mo", "2a", 0, 0, 0], ["Al", "4i", 0.2703, 0, 0.3614]], "relaxed_in": "r²SCAN", "starting_structure": "a calculated one from the Alexandria database"}, "ground_state": {"method": "r²SCAN", "program": "dft", "energy_above_hull_meV_per_atom": 51, "magnetic_order": "antiferromagnetic"}, "notes_on_the_results": {"notes": ["The plasma frequency is 1.68 eV at 12° from the normal to the bc plane, 1.49 along b and 1.46 at 12° from c, with a root mean square of 1.55. On their own k-mesh, these sums have 0.61 states per eV and atom at the Fermi level.", "The resistivity times λ is 32.2 × 10⁻¹⁶ Ω m² at 4° from the normal to the bc plane, 36.3 along b and 42.0 at 4° from c, with a harmonic mean of 36.4."]}, "run_times": {"this_property": ["r²SCAN single point with band energies, 9 runs (22 atoms, 270 k-points, spin-polarised): from 84 s (bands at 64 k-points) to 2.5 min (bands at 430 k-points) on 16 vCPUs (AMD EPYC), summing to 18 min.", "BoltzTraP2, band interpolation and Boltzmann transport, 4 runs (22 atoms, 28 bands): from 5 s (64 irreducible k-points) to 11 s (1,103 irreducible k-points) on 4 vCPUs, summing to 31 s.", "Together these used 4.7 vCPU-hours."]}}